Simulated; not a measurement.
{"formula": "La4SnAsTe2", "space_group": "P2/m", "property": "orbital make-up of the electronic states", "method": {"name": "r²SCAN+rVV10, with Löwdin's projections of the states", "program": "our DFT code", "known_error": "In our tests on 61 crystals, our DFT code and VASP agreed within 0.05 eV on a centre and 1 point on a share nine times in ten, but another choice of orbitals often changes a share by 10 to 60% of itself, and typically moves a centre by 0.1 eV, or by 0.3 for an early metal's d and 0.7 for a metal's p."}, "notes": ["Our DFT code projects the states on free atoms' orbitals, made orthogonal by Löwdin's method, and our own script averages over energy, so counts and shares are approximate.", "A shell's centre is the mean energy of the middle 80% of its filled states, over all its element's atoms, and its marks are the means around their 10% and 90% points. Its count includes its share of the bonds, so a formally empty shell has one too.", "Energies are from the Fermi level, and states are counted down to −12 eV, or −17 for La 5d, Sn 5s, Sn 5p, As 4s, As 4p, Te 5s and Te 5p. A shell may have gaps between its marks, so its centre is a mean and needn't be a level. Weight in a distant band can pull a mark far out, and the centre too.", "Densities of states are of both spins, and are converged to about 5%, except beside narrow peaks and in dips. Those at the Fermi level are averaged over about 0.1 eV, so beside a steep edge they take in its tail.", "The rest of the states lies in shells that aren't named, such as most elements' outer s, or in no orbital, as between the atoms. Most metals' empty p shells aren't projected on, so their neighbours' counts and shares take in part of that weight.", "The d shell of La is wide enough to take in part of the neighbours' states, so its weight in the filled states and at the Fermi level can be too high.", "The f shell of La is empty in the free atom, so its count is mixed in from other states, and its weight in the filled states and at the Fermi level depends much on the projection.", "These states are calculated without spin–orbit coupling, which would split Sn 5p and Te 5p."], "values": {"filled_shells": {"La 5d": {"electrons_per_atom": 2.0, "centre_eV": null, "lower_mark_eV": null, "upper_mark_eV": -0.7}, "La 4f": {"electrons_per_atom": 0.2, "centre_eV": -1.97, "lower_mark_eV": -4.6, "upper_mark_eV": -0.4}, "Sn 5s": {"electrons_per_atom": 1.3, "centre_eV": -6.86, "lower_mark_eV": -7.0, "upper_mark_eV": -6.0}, "Sn 5p": {"electrons_per_atom": 3.0, "centre_eV": -1.3, "lower_mark_eV": -2.3, "upper_mark_eV": -0.9}, "As 4s": {"electrons_per_atom": 1.5, "centre_eV": -10.47, "lower_mark_eV": -10.5, "upper_mark_eV": -10.4}, "As 4p": {"electrons_per_atom": 3.8, "centre_eV": -2.47, "lower_mark_eV": -3.3, "upper_mark_eV": -2.0}, "Te 5s": {"electrons_per_atom": 1.6, "centre_eV": -11.87, "lower_mark_eV": -12.0, "upper_mark_eV": -11.7}, "Te 5p": {"electrons_per_atom": 4.4, "centre_eV": -3.62, "lower_mark_eV": -4.3, "upper_mark_eV": -2.6}}, "states_at_the_fermi_level_per_eV_per_atom": 0.31, "mean_states_per_eV_per_atom_in_ranges_from_the_fermi_level": {"−1.5 to 0 eV": 0.52, "−0.3 to 0 eV": 0.26, "0 to 0.3 eV": 0.44, "0 to 1.5 eV": 0.87}, "shares_at_the_fermi_level_percent": {"La 5d": 73, "La 4f": 11, "Sn 5p": 6, "Te 5p": 4, "As 4p": 2, "the rest": 4}, "states_at_the_fermi_level_per_eV_per_atom_of_its_element": {"La 5d": 0.45, "La 4f": 0.067, "Sn 5s": 0.001, "Sn 5p": 0.14, "As 4s": 0.001, "As 4p": 0.048, "Te 5s": 0.002, "Te 5p": 0.054}}, "structure": {"cell": {"a": 7.849, "b": 4.535, "c": 7.916, "beta": 109.33}, "sites": [["La", "2m", 0.2626, 0, 0.7709], ["La", "2n", 0.2512, 0.5, 0.2351], ["Sn", "1a", 0, 0, 0], ["As", "1e", 0.5, 0.5, 0], ["Te", "1f", 0, 0.5, 0.5], ["Te", "1g", 0.5, 0, 0.5]], "relaxed_in": "r²SCAN+rVV10", "starting_structure": "a calculated one from the Alexandria database"}, "ground_state": {"method": "r²SCAN+rVV10", "program": "our DFT code", "energy_above_hull_meV_per_atom": 12, "magnetic_order": "none"}, "notes_on_the_results": {"notes": ["Part of La 5d lies far down, among the s bands, which pull its lower mark down to −7.5 eV, and can pull its centre too, which comes out at −2.62 eV, so neither is given as a value.", "Within 1.5 eV of the Fermi level the density of states, per eV and atom and averaged over about 0.1 eV, is highest (3.15) at the upper end of that range. Within 1.5 eV of the Fermi level it is lowest (0.095) at −0.55 eV."]}, "run_times": {"this_property": ["Our DFT code, r²SCAN+rVV10 single point with density of states (8 atoms, 200 k-points, 1,215-point k-mesh for the density of states): 44 s on 16 vCPUs (AMD EPYC)."]}}